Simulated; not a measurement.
{"formula": "GaTa4Te6Se2", "space_group": "Imm2", "property": "effective masses", "method": {"name": "r²SCAN+rVV10 without spin–orbit coupling or phonons, as the bare bands' conductivity masses, averaged over each edge's carriers at 300 K", "program": "The DFT code and BoltzTraP2 26.3.1", "known_error": "We have no test on magnets, whose masses depend strongly on the functional."}, "notes": ["A carrier's mass is the harmonic mean over directions.", "The distance to the next band is the least at one k-point, among the states within 0.1 eV of the edge.", "A density-of-states mass is that of one band with both spins which would hold as many carriers.", "Spin–orbit coupling on its heavy atoms can change the masses markedly.", "The moments are held in their order, which a real crystal may have lost at 300 K. Another order, even of nearly the same energy, can halve or double a heavy mass.", "Coordinates of k are in the reciprocal axes of the conventional cell.", "The remaining notes are on the crystal's structure and ground state.", "r²SCAN+rVV10 can choose the wrong magnetic order, or give one to a crystal that really has none."], "caution": "Some of these results are doubtful; see the notes after them.", "structure": {"cell": {"a": 7.722, "b": 7.903, "c": 10.95}, "sites": [["Ga", "2a", 0, 0, 0], ["Ta", "4c", 0.1861, 0, 0.4151], ["Ta", "4d", 0, 0.2105, 0.6064], ["Te", "4c", 0.2664, 0, 0.1462], ["Te", "4c", 0.2688, 0, 0.6584], ["Te", "4d", 0, 0.2794, 0.8752], ["Se", "4d", 0, 0.2629, 0.3806]], "relaxed_in": "r²SCAN+rVV10", "starting_structure": "a calculated one from the Materials Project"}, "values": {"electron_mass_mₑ": 0.99, "electron_masses_by_direction_mₑ": {"along a": 0.83, "along b": 0.96, "along c": 1.3}, "electron_density_of_states_mass_mₑ": 1.0, "effective_density_of_conduction_states_at_300_K_per_cm3": 2.5e+19, "conduction_bottom_at": "zone-boundary point k = (0, 0, 1)", "distance_to_the_next_conduction_band_of_its_spin_eV": 0.26, "distance_to_the_conduction_bottom_of_the_other_spin_eV": 0.02, "hole_mass_mₑ": 2.9, "hole_masses_by_direction_mₑ": {"along b": 1.4, "along c": 4.0, "along a": 12}, "hole_density_of_states_mass_mₑ": 2.9, "effective_density_of_valence_states_at_300_K_per_cm3": 1.2e+20, "valence_top_at": "near k = (0, 0, 0.64)", "distance_to_the_next_valence_band_of_its_spin_eV": 0.36, "distance_to_the_valence_top_of_the_other_spin_eV": 0.29}, "ground_state": {"method": "r²SCAN+rVV10", "program": "dft", "energy_above_hull_meV_per_atom": 0, "magnetic_order": "ferromagnetic", "kind_of_order_is_decided_in_this_method": false}, "notes_on_the_results": {"notes": ["The gap of these bands, 0.19 eV, is well under HSE06's, 0.59, but HSE06 can overstate the gaps of such compounds, so either may be the nearer.", "The real crystal may be a metal, without these band edges.", "The remaining notes are on the crystal's structure and ground state.", "The magnetic order is undecided, since the lowest states are too close to rank with confidence.", "The gap depends on the order: in r²SCAN+rVV10 and on the same k-points, another state, with opposed spins and no net moment, has a gap that is 0.10 eV wider.", "In r²SCAN+rVV10, a gap as narrow as this crystal's is often half the real one, or less."]}, "run_times": {"this_property": ["r²SCAN+rVV10 single point with band energies, 6 runs (13 atoms, 128 k-points, spin-polarised): from 22 s (bands at 1 k-point) to 1.9 min (bands at 320 k-points) on 16 vCPUs (AMD EPYC), summing to 7.0 min.", "BoltzTraP2, band interpolation and Boltzmann transport (13 atoms, 10 bands, 380 irreducible k-points): 7 s on 4 vCPUs (AMD EPYC).", "Together these used 1.9 vCPU-hours."]}}